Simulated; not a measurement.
{"formula": "CrFe3Al2", "space_group": "Cmmm", "property": "surface energy and work function", "of": {"face": "(0 2 1)", "termination": "half a plane of Al, with Fe at 0.45 Å beneath it as cut"}, "method": {"name": "r²SCAN on a slab", "program": "dft", "known_error": "In our r²SCAN tests on four faces of Fe and Ni, work functions were 0.25 to 1.0 eV too low, and Fe's mean surface energy matched measurement; other magnets' are untested."}, "notes": ["The slab was started in the crystal's magnetic order, and no other was tried at the face.", "The surface stress is rough: in our test on one face of a metal, it went from 0.8 to 1.9 N/m with the mesh and the thickness.", "The moments are sizes, for each element's outermost atoms, however deep those lie. Each is within a sphere whose radius is about 0.4 of its atom's shortest bond, so a change in that bond at the face changes the value by that alone.", "The cut leaves half of one plane on each side, and a face that ends in a whole plane can have very different values.", "The slab is bare and stoichiometric. A learned potential (PET-OMat) chose its cut and starting positions, from which r²SCAN relaxed it. A reconstruction may have been missed, and no other thickness was tried.", "The remaining notes are on the crystal's structure and ground state.", "r²SCAN puts the magnetic metals Cr, Fe and Co too low in energy beside many of their compounds, so one that has been made can seem unstable, most of all where that element is among its competing phases.", "r²SCAN can give a metal moments that are too large, or that the real one lacks, and can choose the wrong order."], "caution": "The crystal's structure or ground state is in some doubt; see the notes after the results.", "values": {"surface_energy_J_per_m2": 2.37, "work_function_eV": 4.45, "tensile_surface_stress_averaged_over_directions_N_per_m": 1.3, "outer_atoms_move_out_from_slab_middle_A": {"Al": -0.07}, "moment_within_spheres_of_topmost_atoms_μB": {"Fe": 2.89, "Cr": {"least": 1.38, "greatest": 2.05}}, "their_moment_within_spheres_in_the_crystal_μB": {"Fe": 2.33, "Cr": 0.57}}, "structure": {"cell": {"a": 4.127, "b": 12.406, "c": 5.673}, "sites": [["Cr", "4i", 0, 0.1611, 0], ["Fe", "4k", 0, 0, 0.2435], ["Fe", "8n", 0, 0.3288, 0.2361], ["Al", "2b", 0.5, 0, 0], ["Al", "2c", 0.5, 0, 0.5], ["Al", "4j", 0, 0.1653, 0.5]], "relaxed_in": "r²SCAN", "starting_structure": "a calculated one from the Alexandria database", "slab": {"atoms": 72, "thickness_A": 12.6, "surface_cell": {"a": 8.25, "b": 8.61, "gamma": 102.6}}}, "ground_state": {"method": "r²SCAN", "program": "dft", "energy_above_hull_meV_per_atom": 165, "magnetic_order": "antiferromagnetic"}, "notes_on_the_results": {"notes": ["The cut breaks 34.6 Fe–Al (2.48 to 2.60 Å), 20.2 Fe–Fe (2.76 to 2.99 Å), 11.5 Cr–Al (2.84 to 2.91 Å), 5.8 Al–Al (2.84 to 2.88 Å) and 5.8 Cr–Fe (2.43 Å) bonds per nm², for the two new faces together.", "Another cut of this face gives 2.4 J/m², as the mean of its two sides.", "Another cut of this face gives 2.37 J/m², as the mean of its two sides.", "Another cut of this face gives 2.35 J/m², as the mean of its two sides.", "The remaining notes are on the crystal's structure and ground state.", "In its magnetic order, a distortion strains the crystal by up to 1.5% and shifts atoms by up to 0.02 Å, which is averaged out in the structure that is given."]}, "run_times": {"this_property": ["The learned potential PET-OMat, first guess at the structure, which DFT may not use (24 atoms): 9 s on 4 vCPUs (Intel Xeon).", "The learned potential PET-OMat, screening and relaxations of candidate slabs, 4 runs: from 70 s (at most 96 atoms, 1 face) to 4.4 min (at most 96 atoms, 11 faces) on 16 vCPUs (AMD EPYC), summing to 8.9 min.", "r²SCAN relaxation in a fixed cell, 6 runs (spin-polarised, cell with vacuum): from 2.4 min (48 atoms, 30 k-points, 5 steps) to 55 min (72 atoms, 25 k-points, 23 steps) on 16 vCPUs (Intel Xeon), summing to 2.8 h.", "r²SCAN single point, 9 runs (spin-polarised): from 57 s (24 atoms, 756 k-points) to 27 min (72 atoms, 49 k-points, cell with vacuum) on 16 vCPUs (Intel Xeon), summing to 68 min.", "Together these used 66 vCPU-hours.", "These runs were for 6 cuts of its faces together."]}}